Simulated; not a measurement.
{"formula": "MnGa2Se3S", "space_group": "P1", "property": "surface energy and band edges", "of": {"face": "(0 0 1)", "terminations": ["2 Se, with MnGa at 1.46 Å beneath it as cut", "Ga, with SeS at 1.24 Å beneath it as cut"]}, "method": {"name": "r²SCAN on a slab", "program": "dft"}, "notes": ["The cut breaks 6.3 Ga–Se (2.41 Å) bonds per nm², for the two new faces together.", "The slab's two sides differ, so its energy and stress are their means, and any pair of numbers is in the order of the terminations.", "The slab is bare and stoichiometric. A learned potential (PET-OMat) chose its cut.", "The remaining notes are on the crystal's structure and ground state.", "r²SCAN can choose the wrong magnetic order, or give one to a crystal that really has none."], "caution": "Some of these results are doubtful; see the notes after them.", "values": {"mean_surface_energy_J_per_m2": null, "ionisation_energy_eV": null, "electron_affinity_eV": null}, "structure": {"cell": {"a": 5.617, "b": 5.674, "c": 6.647, "alpha": 115.18, "beta": 114.21, "gamma": 90.54}, "sites": [["Mn", "1a", 0, 0, 0], ["Ga", "1a", 0.2412, 0.7315, 0.4869], ["Ga", "1a", 0.4842, 0.4854, 0.9931], ["Se", "1a", 0.104, 0.5861, 0.7231], ["Se", "1a", 0.6048, 0.1196, 0.7238], ["Se", "1a", 0.8573, 0.8676, 0.2614], ["S", "1a", 0.372, 0.3828, 0.2475]], "relaxed_in": "r²SCAN", "starting_structure": "a calculated one from the Open Quantum Materials Database", "slab": {"atoms": 42, "thickness_A": 16.0, "surface_cell": {"a": 5.62, "b": 11.35, "gamma": 90.5}}}, "ground_state": {"method": "r²SCAN", "program": "dft", "energy_above_hull_meV_per_atom": 4, "magnetic_order": "antiferromagnetic"}, "notes_on_the_results": {"notes": ["As cut, the slab has an electric field inside, from a polar cut or from charge that passes between its sides, and it wasn't relaxed. Another termination of this face needn't have one. Such a field tilts a slab's levels, and makes its energy depend on its thickness. So its figures are unreliable, and none is given as a value.", "The remaining notes are on the crystal's structure and ground state.", "Without a U, the gap in r²SCAN of a compound with moments on an open d shell can be several times too narrow."], "on_the_method": {"known_error": "None applies, since it gives no value."}}, "run_times": {"this_property": ["The learned potential PET-OMat, first guess at the structure, which DFT may not use (14 atoms): 7 s on 4 vCPUs (AMD EPYC).", "The learned potential PET-OMat, screening and relaxations of candidate slabs, 6 runs (at most 96 atoms): from 64 s (1 face) to 3.3 min (13 faces) on 16 vCPUs, summing to 11 min.", "r²SCAN single point, 33 runs (spin-polarised): from 9 s (14 atoms, 40 k-points) to 13 min (70 atoms, 54 k-points, cell with vacuum) on 16 vCPUs, summing to 1.8 h.", "r²SCAN single point (14 atoms, 30 k-points, spin-polarised): 33 s on 4 vCPUs (Intel Xeon).", "r²SCAN relaxation in a fixed cell, 2 runs (4 k-points, spin-polarised, cell with vacuum): 4.1 min (56 atoms, 12 steps) and 4.1 min (84 atoms, 7 steps) on 16 vCPUs (AMD EPYC).", "r²SCAN single point with band energies (84 atoms, 9 k-points, bands at 14 k-points, spin-polarised, cell with vacuum): 6.0 min on 16 vCPUs (AMD EPYC).", "r²SCAN single point with band energies (14 atoms, 24 k-points, bands at 1 k-point, spin-polarised): 34 s on 4 vCPUs (AMD EPYC).", "HSE06 single point with band energies (14 atoms, 24 k-points, bands at 5 k-points, spin-polarised): 55 s on 16 vCPUs (AMD EPYC).", "HSE06 single point (56 atoms, 4 k-points, spin-polarised, cell with vacuum): 11 min on 16 vCPUs (AMD EPYC).", "Together these used 39 vCPU-hours.", "These runs were for 9 cuts of its faces together."]}}